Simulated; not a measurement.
{"subject": "A step of wet etching: the Si–O bond of Si(OH)₃–OB(OH)₃⁻, attacked in water by H₂F₃⁻, with 3 further water molecules", "context": "The cluster is a free molecule that stands for one site of borosilicate glass, with no lattice to hold it. The etchant is met in concentrated HF. Clusters and etchants are crossed systematically, so this needn't be a workable etch, and one step's rate isn't a film's etch rate.", "cluster_smiles": "O[B-](O)(O)[O:2][Si:1](O)(O)O", "etchant_smiles": "[F-:3].F.F", "numbered_atoms": "1 is the centre, 2 leaves it, and 3 or an atom like it attacks. Protons on N, O, S and halogens are free to move, so the names are of the starting forms.", "total_charge": -2, "method": {"search": "A learned potential (OrbMol-v2), with a correction for the solvent that we fitted to DFT, searched at random for the complexes, intermediates and saddles, with protons passing directly or by way of the other molecules. It kept only paths on which the named etchant breaks the named bond, though a water may bind the centre too, and which leave the cluster's other bonds whole. So an attack by another of the molecules, on another bond or on a capping group may be faster. Most of that search ran on a quicker network that we taught to copy the potential, which then refined the lowest. All structures are closed shells, so no path by way of radicals, or of the solid's own electrons and holes, was searched.", "structures_and_vibrations": "B3LYP-D4 in PySCF, in a C-PCM continuum of water with SMD's radii (but at least 2 Å for metals), then converged the lowest candidates, followed each saddle downhill to both its ends by relaxations in short steps, and gave the vibrations, by differences of its forces. Its basis is def2-SVP on H to F, and def2-TZVP on heavier atoms without the main groups' f functions, with diffuse functions on N, chalcogens and halogens. Every structure, vibration and energy here is from DFT or beyond. ", "energies": "Final energies are single points by PySCF, in the def2-TZVPD basis with density fitting, in SMD's continuum of water at 25 °C, with SMD18's radii for Br and I and at least 2 Å for each metal. Elements past Kr have def2's scalar-relativistic core potentials, and there is no other relativity, no spin–orbit coupling and no counterpoise correction. The second continuum is C-PCM, with 1.2 times the van der Waals radii (1.32 Å for H, and at least 2.4 Å for metals) and no surface tensions. The values in a vacuum are on the same structures. There most ions with two or more negative charges don't bind their last electrons, which only the basis holds in. CCSD(T) is a composite estimate of its basis limit in a vacuum, with ωB97M-V's solvation energy added: Hartree–Fock in quadruple zeta, MP2's correlation extrapolated from triple and quadruple zeta (both by PySCF), and Psi4's DLPNO-CCSD(T) less its local MP2 in triple zeta, with its normal cut-offs, but for a tight one on pairs and looser ones on triples. The bases are jun-cc-pV(n+d)Z for H, B to F and Al to Cl, cc-pwCVnZ for the d block, and aug-cc-pwCVnZ less its highest diffuse shell for the heavier p block, with core potentials from Cu on. The d block's outer cores and the heavier p block's d shells are correlated, and other cores are frozen. On 14 small reactions of ours, the local approximation was 0.014 eV (0.6% of their mean size) from canonical CCSD(T) on average, and at most 0.04 eV (3%), and bound every complex a little too weakly.", "charges_and_bond_orders": "Charges, Wiberg's bond orders (both in intrinsic atomic orbitals) and frontier levels are ωB97M-V's in SMD. Atoms are numbered by their lines in that point's own structure, and angles are in degrees.", "free_energies": "A free energy adds to each method's energy the zero-point and thermal terms of a rigid rotor and harmonic oscillator, with Grimme's free-rotor entropy for soft modes, at 1 mol/L. Each state is the lowest arrangement that was found for it, with no symmetry number or entropy of conformers, so values are for one bond. Changes of conformer and of hydrogen bonds, the moves of protons away from an intermediate's centre or within the reactants' and products' complexes, and a metal's uptake of water are all taken to be fast.", "barriers_and_rates": "The barrier is the largest rise in free energy along the path, from the separate reactants, their complex, or any intermediate that is reached before that rise's top. B3LYP-D4, with estimated thermal terms, judges which minima off the path are so reached. But where such a minimum seemed deep enough to raise the barrier, and its way in lay within about 30 kJ/mol of that top, ωB97M-V at 25 °C settles it for all methods. Every method's barrier is along the path that is lowest by ωB97M-V, which needn't be its own lowest. Rates are Eyring's, with no tunnelling or recrossing. The continuum is that of pure water at 25 °C at every temperature, which is a rough stand-in for a hot or concentrated bath, and its own entropy is counted in the energy. Bringing molecules together costs a gas's entropy here, so a barrier from the separate reactants probably grows too fast with temperature, by roughly 15 kJ/mol in 100 K, and these rates give no reliable activation energy."}, "known_errors": "These calculations missed their check against measurements, in every method. On 31 measured rates of molecules in water, ωB97M-V's barriers are 13 kJ/mol (17%) off on average, which is over a hundredfold in rate. It orders 49 of 53 clearly different pairs of molecules' rates rightly, but its differences are about as far off as the measured ones are large. Against 19 etch rates of Si, Ge and their compounds, each taken as one site's barrier, it's 27 kJ/mol (30%) off, and orders only 16 of 21 clear pairs rightly, so it doesn't predict selectivities. Its 22 activation energies are 30 kJ/mol (51%) too low on average. No molecule tested an oxidation, fluoride's attack on Si, or any bond of Si or Ge but Si–O, and nothing tested HfO₂, ZrO₂, a low-k film or any III–V compound but AlN. For Si–O bonds, ωB97M-V's barriers are 13 kJ/mol (19%) too high on average for four methylsiloxanes with H₃O⁺ and OH⁻, but 30 (30%) too low against six etch rates of silica. In our own tests, three new searches in place of the one, with an earlier and less thorough way of following them up, moved 102 barriers by 4 kJ/mol (6%) on average, 13 of them by over 10, and by at most 26. Converging and vibrating the structures again in a triple-zeta basis on every atom moved 21 smaller cases' barriers by 1.2 kJ/mol (1.4%) on average, and by at most 4. The forces leave out the grid's response. Adding it, on a finer grid, moved 34 structures' free energies by 0.3 kJ/mol on average (0.4% of a typical barrier), and by at most 3.", "separate_reactants": {"about": "The zero of every level is the cluster alone at 1 mol/L, and the etchant together with its waters at 1 mol/L, each in the continuum.", "cluster": {"centre": "Si6", "centre's_charge": 1.94, "centre's_neighbours": [{"atoms": "Si6–O5", "group": "O(B), which leaves", "length_ang": 1.614, "bond_order": 0.78, "charge": -0.95, "hydrogen_bonds_accepted": 0}, {"atoms": "Si6–O7", "group": "OH", "length_ang": 1.648, "bond_order": 0.73, "charge": -0.95, "hydrogen_bonds_accepted": 0, "angle_from_the_leaving_atom": 108}, {"atoms": "Si6–O8", "group": "OH", "length_ang": 1.643, "bond_order": 0.74, "charge": -0.92, "hydrogen_bonds_accepted": 0, "angle_from_the_leaving_atom": 112}, {"atoms": "Si6–O9", "group": "OH", "length_ang": 1.647, "bond_order": 0.72, "charge": -0.92, "hydrogen_bonds_accepted": 0, "angle_from_the_leaving_atom": 114}], "highest_filled_eV": -10.25, "lowest_empty_eV": 0.654}, "etchant_with_its_waters": {"molecules": "HF₂⁻ + HF + 3 H₂O", "highest_filled_eV": -11.493}}, "mechanism": "associative: the centre takes a new group, and the bond breaks afterwards", "lowest_path_found": [{"point": "the reactants' complex", "molecules": "BSiH₇O₇ + HF₂⁻ + F⁻ + 3 H₂O", "free_energy_at_25_C_kJ_per_mol": {"ωB97M-V": -3.7, "PBE0-D3(BJ)": -7.0, "r²SCAN-D4": -16.9, "LC-ωPBE-D3(BJ)": 1.9, "ωB97M-V in C-PCM": -4.4}, "energy_without_thermal_terms_by_ωB97M-V_kJ_per_mol": -81.4, "centre": "Si6", "centre's_charge": 1.92, "centre's_neighbours": [{"atoms": "Si6–O5", "group": "O(B), which leaves", "length_ang": 1.608, "bond_order": 0.76, "charge": -0.91, "hydrogen_bonds_accepted": 0}, {"atoms": "Si6–O7", "group": "OH", "length_ang": 1.639, "bond_order": 0.74, "charge": -0.95, "hydrogen_bonds_accepted": 0, "angle_from_the_leaving_atom": 110}, {"atoms": "Si6–O8", "group": "OH", "length_ang": 1.64, "bond_order": 0.75, "charge": -0.96, "hydrogen_bonds_accepted": 0, "angle_from_the_leaving_atom": 112}, {"atoms": "Si6–O9", "group": "OH", "length_ang": 1.641, "bond_order": 0.74, "charge": -0.95, "hydrogen_bonds_accepted": 0, "angle_from_the_leaving_atom": 112}]}, {"point": "saddle 1", "what": "Between the two ends of its descents, Si6–F10 forms.", "unstable_mode_per_cm": "178i", "that_mode_mostly_changes": ["Si6–F10"], "free_energy_at_25_C_kJ_per_mol": {"ωB97M-V": 38.9, "PBE0-D3(BJ)": 46.2, "r²SCAN-D4": 30.6, "LC-ωPBE-D3(BJ)": 51.4, "ωB97M-V in C-PCM": 41.3}, "energy_without_thermal_terms_by_ωB97M-V_kJ_per_mol": -47.6, "centre": "Si6", "centre's_charge": 1.9, "centre's_neighbours": [{"atoms": "Si6–O5", "group": "O(B), which leaves", "length_ang": 1.629, "bond_order": 0.72, "charge": -0.92, "hydrogen_bonds_accepted": 0}, {"atoms": "Si6–O7", "group": "OH", "length_ang": 1.658, "bond_order": 0.73, "charge": -0.92, "hydrogen_bonds_accepted": 0, "angle_from_the_leaving_atom": 117}, {"atoms": "Si6–O8", "group": "OH", "length_ang": 1.704, "bond_order": 0.62, "charge": -0.92, "hydrogen_bonds_accepted": 1, "angle_from_the_leaving_atom": 98}, {"atoms": "Si6–O9", "group": "OH", "length_ang": 1.666, "bond_order": 0.7, "charge": -0.9, "hydrogen_bonds_accepted": 1, "angle_from_the_leaving_atom": 120}, {"atoms": "Si6–F10", "group": "F", "length_ang": 2.153, "bond_order": 0.24, "charge": -0.67, "hydrogen_bonds_accepted": 2, "angle_from_the_leaving_atom": 83}]}, {"point": "intermediate 1", "what": "an adduct", "molecules": "BSiH₇O₇F⁻ + HF₂⁻ + 3 H₂O", "free_energy_at_25_C_kJ_per_mol": {"ωB97M-V": 31.2, "PBE0-D3(BJ)": 39.9, "r²SCAN-D4": 25.2, "LC-ωPBE-D3(BJ)": 44.0, "ωB97M-V in C-PCM": 34.8}, "energy_without_thermal_terms_by_ωB97M-V_kJ_per_mol": -54.8, "centre": "Si6", "centre's_charge": 1.89, "centre's_neighbours": [{"atoms": "Si6–O5", "group": "O(B), which leaves", "length_ang": 1.655, "bond_order": 0.68, "charge": -0.91, "hydrogen_bonds_accepted": 0}, {"atoms": "Si6–O7", "group": "OH", "length_ang": 1.683, "bond_order": 0.7, "charge": -0.93, "hydrogen_bonds_accepted": 0, "angle_from_the_leaving_atom": 118}, {"atoms": "Si6–O8", "group": "OH", "length_ang": 1.753, "bond_order": 0.56, "charge": -0.93, "hydrogen_bonds_accepted": 1, "angle_from_the_leaving_atom": 93}, {"atoms": "Si6–O9", "group": "OH", "length_ang": 1.688, "bond_order": 0.67, "charge": -0.91, "hydrogen_bonds_accepted": 1, "angle_from_the_leaving_atom": 122}, {"atoms": "Si6–F10", "group": "F", "length_ang": 1.813, "bond_order": 0.42, "charge": -0.65, "hydrogen_bonds_accepted": 1, "angle_from_the_leaving_atom": 88}]}, {"point": "saddle 2", "what": "Between the two ends of its descents, H22 moves from O13 to O5.", "unstable_mode_per_cm": "441i", "that_mode_mostly_changes": ["O5–H22", "O13–H22"], "free_energy_at_25_C_kJ_per_mol": {"ωB97M-V": 36.7, "PBE0-D3(BJ)": 37.7, "r²SCAN-D4": 20.4, "LC-ωPBE-D3(BJ)": 40.4, "ωB97M-V in C-PCM": 36.6}, "energy_without_thermal_terms_by_ωB97M-V_kJ_per_mol": -48.8, "centre": "Si6", "centre's_charge": 1.9, "centre's_neighbours": [{"atoms": "Si6–O5", "group": "O(B), which leaves", "length_ang": 1.781, "bond_order": 0.5, "charge": -0.84, "hydrogen_bonds_accepted": 1}, {"atoms": "Si6–O7", "group": "OH", "length_ang": 1.67, "bond_order": 0.71, "charge": -0.94, "hydrogen_bonds_accepted": 0, "angle_from_the_leaving_atom": 94}, {"atoms": "Si6–O8", "group": "OH", "length_ang": 1.688, "bond_order": 0.67, "charge": -0.89, "hydrogen_bonds_accepted": 1, "angle_from_the_leaving_atom": 88}, {"atoms": "Si6–O9", "group": "OH", "length_ang": 1.693, "bond_order": 0.66, "charge": -0.91, "hydrogen_bonds_accepted": 1, "angle_from_the_leaving_atom": 90}, {"atoms": "Si6–F11", "group": "F", "length_ang": 1.744, "bond_order": 0.48, "charge": -0.67, "hydrogen_bonds_accepted": 0, "angle_from_the_leaving_atom": 177}], "other_changing_bonds": [{"atoms": "O5–H22", "length_ang": 1.293, "bond_order": 0.33}, {"atoms": "O13–H22", "length_ang": 1.142, "bond_order": 0.49}]}, {"point": "intermediate 2", "what": "an adduct", "molecules": "BSiH₈O₇F + 2 F⁻ + 3 H₂O", "free_energy_at_25_C_kJ_per_mol": {"ωB97M-V": 14.8, "PBE0-D3(BJ)": 21.0, "r²SCAN-D4": 4.1, "LC-ωPBE-D3(BJ)": 25.7, "ωB97M-V in C-PCM": 13.9}, "energy_without_thermal_terms_by_ωB97M-V_kJ_per_mol": -79.4, "centre": "Si6", "centre's_charge": 1.91, "centre's_neighbours": [{"atoms": "Si6–O5", "group": "OH(B), which leaves", "length_ang": 1.967, "bond_order": 0.35, "charge": -0.73, "hydrogen_bonds_accepted": 0}, {"atoms": "Si6–O7", "group": "OH", "length_ang": 1.658, "bond_order": 0.71, "charge": -0.93, "hydrogen_bonds_accepted": 1, "angle_from_the_leaving_atom": 91}, {"atoms": "Si6–O8", "group": "OH", "length_ang": 1.673, "bond_order": 0.7, "charge": -0.93, "hydrogen_bonds_accepted": 0, "angle_from_the_leaving_atom": 83}, {"atoms": "Si6–O9", "group": "OH", "length_ang": 1.651, "bond_order": 0.74, "charge": -0.94, "hydrogen_bonds_accepted": 0, "angle_from_the_leaving_atom": 89}, {"atoms": "Si6–F11", "group": "F", "length_ang": 1.7, "bond_order": 0.51, "charge": -0.65, "hydrogen_bonds_accepted": 0, "angle_from_the_leaving_atom": 175}]}, {"point": "saddle 3", "what": "Between the two ends of its descents, Si6–O5 breaks.", "unstable_mode_per_cm": "128i", "that_mode_mostly_changes": ["O5–Si6"], "free_energy_at_25_C_kJ_per_mol": {"ωB97M-V": 17.7, "PBE0-D3(BJ)": 24.8, "r²SCAN-D4": 7.9, "LC-ωPBE-D3(BJ)": 31.2, "ωB97M-V in C-PCM": 16.0}, "energy_without_thermal_terms_by_ωB97M-V_kJ_per_mol": -74.8, "centre": "Si6", "centre's_charge": 1.94, "centre's_neighbours": [{"atoms": "Si6–O5", "group": "OH(B), which leaves", "length_ang": 2.255, "bond_order": 0.22, "charge": -0.75, "hydrogen_bonds_accepted": 0}, {"atoms": "Si6–O7", "group": "OH", "length_ang": 1.637, "bond_order": 0.74, "charge": -0.93, "hydrogen_bonds_accepted": 1, "angle_from_the_leaving_atom": 87}, {"atoms": "Si6–O8", "group": "OH", "length_ang": 1.658, "bond_order": 0.72, "charge": -0.92, "hydrogen_bonds_accepted": 0, "angle_from_the_leaving_atom": 79}, {"atoms": "Si6–O9", "group": "OH", "length_ang": 1.635, "bond_order": 0.77, "charge": -0.94, "hydrogen_bonds_accepted": 0, "angle_from_the_leaving_atom": 84}, {"atoms": "Si6–F11", "group": "F", "length_ang": 1.665, "bond_order": 0.55, "charge": -0.63, "hydrogen_bonds_accepted": 0, "angle_from_the_leaving_atom": 174}]}, {"point": "the products' complex", "molecules": "BH₅O₄ + SiH₃O₃F + 2 F⁻ + 3 H₂O", "free_energy_at_25_C_kJ_per_mol": {"ωB97M-V": -12.6, "PBE0-D3(BJ)": -13.3, "r²SCAN-D4": -28.3, "LC-ωPBE-D3(BJ)": -2.0, "ωB97M-V in C-PCM": -7.2}, "energy_without_thermal_terms_by_ωB97M-V_kJ_per_mol": -102.2, "centre": "Si6", "centre's_charge": 1.98, "centre's_neighbours": [{"atoms": "Si6–O5", "group": "OH(B), which leaves", "length_ang": 3.544, "bond_order": 0, "charge": -0.77, "hydrogen_bonds_accepted": 1}, {"atoms": "Si6–O7", "group": "OH", "length_ang": 1.619, "bond_order": 0.79, "charge": -0.96, "hydrogen_bonds_accepted": 0}, {"atoms": "Si6–O8", "group": "OH", "length_ang": 1.63, "bond_order": 0.76, "charge": -0.93, "hydrogen_bonds_accepted": 1}, {"atoms": "Si6–O9", "group": "OH", "length_ang": 1.621, "bond_order": 0.78, "charge": -0.95, "hydrogen_bonds_accepted": 0}, {"atoms": "Si6–F11", "group": "F", "length_ang": 1.614, "bond_order": 0.61, "charge": -0.6, "hydrogen_bonds_accepted": 0}]}], "barrier": {"at_25_C_kJ_per_mol": {"ωB97M-V": 42.6, "PBE0-D3(BJ)": 53.3, "r²SCAN-D4": 47.5, "LC-ωPBE-D3(BJ)": 51.4, "ωB97M-V in C-PCM": 45.7}, "range_over_the_methods_kJ_per_mol": 10.7, "that_range_as_percent_of_ωB97M-V's_barrier": 25, "by_ωB97M-V_it_runs": "from the reactants' complex to saddle 1", "its_parts_by_ωB97M-V_kJ_per_mol": {"energy_in_a_vacuum": 8.5, "the_continuum": 25.3, "zero_point_energy": 4.1, "thermal_enthalpy": -2.6, "minus_T_times_entropy": 7.3}, "the_same_rise_by_the_structures'_B3LYP-D4_kJ_per_mol": 63.5}, "rates": [{"celsius": 25, "barrier_by_ωB97M-V_kJ_per_mol": 42.6, "log10_of_the_rate_per_second_with_1_mol_per_L_of_etchant": {"ωB97M-V": 5.3, "PBE0-D3(BJ)": 3.5, "r²SCAN-D4": 4.5, "LC-ωPBE-D3(BJ)": 3.8, "ωB97M-V in C-PCM": 4.8}, "log10_of_the_dilute_rate_constant_from_the_separate_reactants_by_ωB97M-V_L_per_mol_s": 6.0}, {"celsius": 80, "barrier_by_ωB97M-V_kJ_per_mol": 51.4, "log10_of_the_rate_per_second_with_1_mol_per_L_of_etchant": {"ωB97M-V": 5.3, "PBE0-D3(BJ)": 4.2, "r²SCAN-D4": 5.7, "LC-ωPBE-D3(BJ)": 3.4, "ωB97M-V in C-PCM": 4.9}}], "net_reaction": {"about": "That bond's reaction with the neutral reagent, between separate molecules in the continuum with no explicit water, each at 1 mol/L but for water, which is pure. Against eight measured equilibria, ωB97M-V's net reactions are 28 kJ/mol (109%) too favourable for the four in which HF replaces a borate's OH, and 6 (47%) off on average for the rest. Against the NBS tables (Wagman et al., J. Phys. Chem. Ref. Data 11, Suppl. 2, 1982), ωB97M-V in SMD hydrates a lone HF 14 kJ/mol (43%) too weakly, and a water 4 kJ/mol (16%) too strongly, which by itself makes the side with HF too high.", "smiles": "F + O[B-](O)(O)O[Si](O)(O)O >> O[B-](O)(O)O + O[Si](O)(O)F", "free_energy_at_25_C_kJ_per_mol": {"ωB97M-V": -22.9, "PBE0-D3(BJ)": -22.2, "r²SCAN-D4": -24.3, "LC-ωPBE-D3(BJ)": -22.4, "CCSD(T)": -24.1, "ωB97M-V in C-PCM": -12.1}, "energy_without_thermal_terms_by_ωB97M-V_kJ_per_mol": -8.0}, "other_saddles_or_held_points": {"about": "These are the structures' own B3LYP-D4 energies, with no thermal terms, above the reactants' complex. None is on the paths above.", "list": [{"between": ["the reactants' complex", "an adduct"], "is_a_saddle": true, "energy_kJ_per_mol": 64.6, "changing_bonds_ang": ["Si–F 2.27", "O–H 1.37", "F–H 1.03"]}, {"between": ["intermediate 1", "an adduct"], "is_a_saddle": true, "energy_kJ_per_mol": 78.9, "changing_bonds_ang": ["O–H 1.32", "O–H 1.43", "O–H 1.07", "O–H 1.12"]}, {"between": ["intermediate 2", "an adduct"], "is_a_saddle": true, "energy_kJ_per_mol": 87.6, "changing_bonds_ang": ["O–H 1.22", "O–H 1.13", "F–H 1.24", "F–H 1.32", "O–H 1.07", "O–H 1.20"]}]}, "starts_in_the_search": 9610, "doubts": ["With a charge of -2, the continuum's errors are likely to be much larger than usual."], "series": ["Si(OH)₃ bound to a glass's dopant through O, in which what changes is the group that leaves", "Si(OH)₃–OB(OH)₃⁻ with each etchant"], "structures_ang": {"the separate cluster": ["O 0.660 1.248 1.490", "B -0.306 0.171 1.247", "O -1.545 0.783 0.691", "O -0.539 -0.553 2.501", "O 0.184 -0.794 0.209", "Si 0.475 -0.448 -1.340", "O -0.612 0.690 -1.827", "O 0.408 -1.780 -2.300", "O 2.016 0.052 -1.638", "H 1.458 0.896 1.908", "H -1.823 1.538 1.226", "H -1.114 -1.315 2.348", "H -1.157 0.959 -1.045", "H -0.431 -2.262 -2.340", "H 2.328 0.815 -1.130"], "the reactants' complex": ["O -0.645 -1.095 -2.000", "B 0.268 -1.154 -0.871", "O 0.927 -2.426 -0.776", "O 1.419 -0.081 -1.178", "O -0.398 -0.766 0.343", "Si -0.983 0.350 1.342", "O -0.795 -0.147 2.893", "O -0.227 1.793 1.156", "O -2.607 0.531 1.194", "F 0.673 2.291 -1.204", "F 2.362 -2.548 1.599", "F 1.095 -1.956 3.415", "O 3.334 -0.287 0.630", "O -3.493 2.009 -0.893", "O -1.444 1.478 -2.546", "H -0.249 -1.492 -2.789", "H 2.161 -0.126 -0.501", "H 1.118 0.898 -1.222", "H -0.076 -0.794 3.079", "H 0.111 2.042 0.249", "H -2.951 1.073 0.437", "H -1.240 0.520 -2.415", "H 1.693 -2.246 2.552", "H 3.239 0.399 1.308", "H 3.039 -1.126 1.066", "H -4.299 1.640 -1.282", "H -2.771 1.819 -1.556", "H -0.677 1.914 -2.097", "H 1.414 -2.514 0.067"], "saddle 1": ["O 1.400 0.829 -1.310", "B 2.003 -0.692 -1.214", "O 2.373 -1.036 -2.563", "O 3.161 -0.599 -0.375", "O 0.920 -1.503 -0.708", "Si 0.277 -1.741 0.769", "O -0.386 -3.230 1.077", "O 1.739 -1.943 1.620", "O -0.271 -0.444 1.660", "F -1.591 -1.510 -0.277", "F -0.839 3.683 0.625", "F -2.434 2.457 -0.478", "O -1.137 0.552 -1.903", "O 1.134 1.877 1.102", "O -2.958 0.281 1.081", "H 1.378 1.279 -0.408", "H 1.592 -1.176 -3.116", "H 2.945 -0.979 0.497", "H -1.262 -3.312 0.671", "H 1.680 -1.877 2.583", "H 0.445 2.568 0.981", "H -1.194 -0.144 1.517", "H -1.598 3.115 0.101", "H -1.313 -0.253 -1.353", "H -1.628 1.273 -1.447", "H 0.429 0.782 -1.597", "H 0.645 1.092 1.440", "H -2.672 -0.446 0.479", "H -2.838 1.097 0.546"], "intermediate 1": ["O 1.331 0.727 -1.441", "B 1.942 -0.826 -1.338", "O 2.262 -1.169 -2.701", "O 3.081 -0.699 -0.472", "O 0.865 -1.633 -0.867", "Si 0.122 -1.837 0.598", "O -0.314 -3.395 1.064", "O 1.647 -1.929 1.459", "O -0.365 -0.518 1.533", "F -1.469 -1.728 -0.265", "F -0.763 3.665 0.479", "F -2.426 2.426 -0.522", "O -1.268 0.446 -1.923", "O 1.106 1.730 1.004", "O -2.911 0.604 1.374", "H 1.327 1.167 -0.536", "H 3.074 -0.728 -2.988", "H 2.810 -1.049 0.404", "H -1.187 -3.649 0.732", "H 1.565 -1.805 2.414", "H 0.454 2.454 0.889", "H -1.288 -0.202 1.405", "H -1.539 3.105 0.007", "H -1.411 -0.352 -1.366", "H -1.722 1.178 -1.442", "H 0.360 0.675 -1.701", "H 0.575 0.951 1.307", "H -3.067 1.085 2.201", "H -2.793 1.307 0.691"], "saddle 2": ["O 1.399 1.622 1.309", "B 0.084 1.495 0.677", "O -0.453 2.740 0.172", "O -0.892 1.043 1.791", "O 0.161 0.438 -0.339", "Si 1.066 0.566 -1.867", "O 2.470 1.092 -1.130", "O 0.777 -1.079 -2.113", "O -0.049 1.716 -2.416", "F -3.164 0.619 1.021", "F 1.885 0.630 -3.406", "F -1.168 -2.842 1.115", "O -1.825 -0.968 -0.384", "O 1.186 -3.014 -0.152", "O -0.234 -1.239 2.906", "H 1.508 2.495 1.712", "H -0.464 2.694 -0.801", "H -1.886 0.914 1.483", "H 2.328 1.284 -0.176", "H 1.126 -1.396 -2.958", "H 0.170 2.077 -3.287", "H -0.883 -0.323 -0.396", "H 1.071 -2.318 -0.837", "H -0.578 -1.908 2.243", "H -1.603 -1.769 0.217", "H -2.484 -0.394 0.137", "H 0.328 -3.006 0.335", "H 0.728 -1.352 2.906", "H -0.605 0.183 2.238"], "intermediate 2": ["O 0.600 2.637 0.976", "B -0.482 1.736 0.621", "O -1.759 2.347 0.368", "O -0.645 0.739 1.785", "O -0.069 0.977 -0.587", "Si 1.594 0.645 -1.584", "O 1.925 -0.673 -0.634", "O 0.538 0.421 -2.862", "O 2.138 2.134 -1.122", "F -2.440 -0.920 1.487", "F 2.949 0.385 -2.577", "F 1.309 -0.742 1.897", "O -1.913 -0.900 -1.091", "O 0.127 -2.849 -0.998", "O -0.468 -2.739 1.729", "H 0.267 3.500 1.255", "H -2.155 2.703 1.176", "H -1.438 0.079 1.666", "H 1.646 -0.663 0.322", "H 0.994 0.159 -3.674", "H 1.629 2.527 -0.372", "H -0.766 0.304 -0.837", "H 0.821 -2.156 -0.998", "H -1.271 -2.165 1.676", "H -2.214 -0.953 -0.147", "H -1.288 -1.653 -1.185", "H -0.087 -2.947 -0.039", "H 0.258 -2.082 1.863", "H 0.200 0.147 1.887"], "saddle 3": ["O 0.497 2.627 1.003", "B -0.594 1.721 0.655", "O -1.893 2.333 0.510", "O -0.693 0.691 1.823", "O -0.214 1.025 -0.566", "Si 1.746 0.687 -1.627", "O 1.937 -0.629 -0.672", "O 0.669 0.528 -2.878", "O 2.129 2.160 -1.031", "F -2.418 -1.046 1.490", "F 3.120 0.497 -2.548", "F 1.350 -0.707 1.817", "O -1.994 -1.004 -1.116", "O 0.177 -2.817 -1.073", "O -0.365 -2.766 1.664", "H 0.172 3.486 1.303", "H -2.229 2.670 1.352", "H -1.453 0.000 1.692", "H 1.676 -0.610 0.298", "H 1.091 0.313 -3.723", "H 1.554 2.485 -0.290", "H -0.863 0.328 -0.822", "H -0.020 -2.940 -0.113", "H -1.191 -2.224 1.635", "H -2.247 -1.063 -0.159", "H -1.305 -1.697 -1.223", "H 0.848 -2.101 -1.067", "H 0.339 -2.085 1.789", "H 0.173 0.140 1.878"], "the products' complex": ["O 0.855 2.364 1.486", "B -0.320 1.617 1.114", "O -1.494 2.050 1.855", "O -0.061 0.118 1.548", "O -0.570 1.680 -0.314", "Si 1.987 0.055 -2.152", "O 3.093 -0.223 -1.003", "O 0.857 -1.117 -2.229", "O 1.312 1.529 -2.112", "F -1.654 -1.683 0.746", "F 2.805 0.041 -3.543", "F 2.153 -0.965 1.209", "O -1.868 -0.456 -1.595", "O -3.515 0.114 1.576", "O 0.648 -2.732 -0.142", "H 1.608 2.148 0.917", "H -1.321 2.060 2.807", "H -0.728 -0.577 1.233", "H 2.764 -0.507 -0.088", "H 0.809 -1.795 -1.486", "H 0.603 1.656 -1.405", "H -1.181 0.994 -0.660", "H -2.942 -0.629 1.284", "H -0.247 -2.461 0.180", "H -1.864 -0.986 -0.760", "H -0.998 -0.657 -1.995", "H -2.873 0.851 1.686", "H 1.264 -2.225 0.441", "H 0.876 -0.267 1.399"]}, "run_times": ["search by a learned potential (OrbMol-v2) plus a model of solvation (29 atoms): 780 s on 32 vCPUs (AMD EPYC).", "convergence of saddles, with the descents to their ends, by B3LYP-D4 in C-PCM water, in PySCF, 6 runs (29 atoms): 480 to 1,387 s each on 16 vCPUs (AMD EPYC, Intel Xeon).", "relaxation of the lowest candidates by B3LYP-D4 in C-PCM water, in PySCF, 5 runs (29 atoms): 98 to 522 s each on 16 vCPUs (AMD EPYC, Intel Xeon).", "vibrations by B3LYP-D4 in C-PCM water, in PySCF, 7 runs (29 atoms): 677 to 2,118 s each on 32 vCPUs (AMD EPYC, Intel Xeon).", "def2-TZVPD single points in PySCF, in four functionals in SMD water, and in ωB97M-V also in C-PCM and a vacuum, 10 runs (29 atoms): 639 to 1,069 s each on 8 vCPUs (AMD EPYC, Intel Xeon).", "search by a learned potential (OrbMol-v2) plus a model of solvation, 2 runs (14 to 15 atoms): 170 to 416 s each on 16 vCPUs (AMD EPYC).", "relaxation of the lowest candidates by B3LYP-D4 in C-PCM water, in PySCF, 5 runs (2 to 15 atoms): 12 to 198 s each on 4 vCPUs (AMD EPYC, Intel Xeon).", "vibrations by B3LYP-D4 in C-PCM water, in PySCF (15 atoms): 179 s on 16 vCPUs (AMD EPYC).", "vibrations by B3LYP-D4 in C-PCM water, in PySCF, 4 runs (2 to 14 atoms): 7 to 177 s each on 4 vCPUs (AMD EPYC).", "search by a learned potential (OrbMol-v2) plus a model of solvation, 3 runs (2 to 9 atoms): 11 to 204 s each on 4 vCPUs (AMD EPYC).", "def2-TZVPD single points in PySCF, in four functionals in SMD water, and in ωB97M-V also in C-PCM and a vacuum, 5 runs (2 to 15 atoms): 11 to 300 s each on 4 vCPUs (AMD EPYC)."]}